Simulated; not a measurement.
{"formula": "BaSr2MnS4", "space_group": "Cmcm", "property": "lattice thermal conductivity", "of": {"temperature_K": 300}, "method": {"name": "harmonic phonons by finite displacements in r²SCAN+rVV10", "program": "Our DFT code for the forces and phonopy 4.13 for the interpolation, with our own scripts for the force constants and sums", "known_error": "In our tests of r²SCAN, 11 of 136 crystals with a measured structure had an imaginary mode, and in 7 crystals whose lowest mode was at 20i to 73i cm⁻¹, VASP's lay within 9 cm⁻¹ of it."}, "notes": ["Its magnetic state has less symmetry than its space group, as has any distortion that comes with it, which can split modes, and where it makes two kinds of one named point, the softer is listed.", "The remaining notes are on the crystal's structure and ground state.", "Without a U, the gap in r²SCAN+rVV10 of a compound with moments on an open d shell can be several times too narrow.", "r²SCAN+rVV10 can choose the wrong magnetic order, or give one to a crystal that really has none."], "caution": "Some of these results are doubtful; see the notes after them.", "structure": {"cell": {"a": 4.191, "b": 14.064, "c": 14.505}, "sites": [["Ba", "4c", 0, 0.1114, 0.25], ["Sr", "8f", 0, 0.3685, 0.0507], ["Mn", "4c", 0, 0.8414, 0.25], ["S", "4a", 0, 0, 0], ["S", "4c", 0, 0.4329, 0.25], ["S", "8f", 0, 0.2675, 0.6258]], "relaxed_in": "r²SCAN+rVV10", "starting_structure": "a calculated one from the Alexandria database"}, "values": {"conductivity_W_per_m_K": null}, "ground_state": {"method": "r²SCAN+rVV10", "program": "our DFT code", "energy_above_hull_meV_per_atom": 41, "magnetic_order": "antiferromagnetic"}, "notes_on_the_results": {"notes": ["No conductivity was calculated, since the Boltzmann equation needs every phonon to be real.", "There are imaginary modes at 7 of the 8 wavevectors that were calculated. The lowest calculated mode is 52i cm⁻¹ at Γ. It has 58% of its kinetic energy on S and 33% on Ba. S moves furthest. So the crystal would distort at 0 K, unless zero-point motion prevents it. Heat can make such a structure stable, which harmonic phonons can't show."]}, "run_times": {"this_property": ["Our DFT code, r²SCAN+rVV10 single point, 124 runs (spin-polarised): from 32 s (32 atoms, 40 k-points) to 1.7 min (64 atoms, 20 k-points) on 16 vCPUs, summing to 2.2 h.", "Our DFT code, PBEsol+U single point (32 atoms, 12 k-points, spin-polarised): 27 s on 4 vCPUs (AMD EPYC).", "Our DFT code, PBEsol+U single point (32 atoms, 48 k-points, spin-polarised): 25 s on 16 vCPUs (AMD EPYC).", "Our DFT code, PBEsol+U relaxation (32 atoms, 12 k-points, spin-polarised, 5 steps): 25 s on 16 vCPUs (AMD EPYC).", "Our DFT code, PBEsol+U single point with band energies, 2 runs (32 atoms, 48 k-points, spin-polarised): 66 s (bands at 49 k-points) and 77 s (bands at 29 k-points) on 16 vCPUs (AMD EPYC).", "Our DFT code, PBEsol+U DFPT permittivity and Born charges with their ground state (32 atoms, 18 k-points, further k-points of its own for the field's response, spin-polarised): 2.2 min on 16 vCPUs (AMD EPYC).", "phonopy, phonon spectrum and thermal properties from given force constants (16 atoms): 5 s on 4 vCPUs (AMD EPYC).", "phonopy, phonon density of states from given force constants (16 atoms): 3 s on 4 vCPUs (AMD EPYC).", "Together these used 36 vCPU-hours."]}}